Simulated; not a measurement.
{"material": "amorphous Ta₅₇Ti₄₃ oxide", "family": "optical oxide films and glasses", "design": {"base": "Ta", "second": "Ti", "second_percent": 43, "third": null, "third_percent": 0, "fourth": null, "fourth_percent": 0}, "nominal_atomic_percent": {"O": 69.56, "Ta": 17.35, "Ti": 13.09}, "method": "One cell of this glass, which learned potentials quenched from the melt and DFT then relaxed. One cell's values scatter about the glass's. Springs kept the hot anions from pairing. So fast a quench leaves more disorder than a real glass has, and the composition may really crystallise or unmix. VASP then calculated the cells in r²SCAN+rVV10 at one k-point, without spin. A cell counts as relaxed if no force is over 0.15 eV/Å. A learned potential proposes how the ions follow a strain or a field, and directions in which it slides are pinned. That can leave one cell's modulus a fifth too high. The moduli are Voigt's averages, an upper bound. Neighbours are counted within 1.32 times the cation's usual distance to its three nearest anions, and their means are over the cations. The mean bond length averages each kind of bond's median. The formation energy is from the elements' crystals and molecules, whose runs had their own cutoff and k-meshes, with no correction. The electrons' responses are plain r²SCAN's. The spectrum is of independent electrons on a finer mesh, with the empty bands raised by HSE06's shift. Tauc's line is fitted where α is 30,000 to 200,000 per cm, and no gap is given where it ends well below the cells' lowest transitions. The index is at 633 nm, from ε∞ in a finite field, with that spectrum's dispersion.", "check_against_measurements": {"summary": "Against measurements on dense films and bulk glasses of oxides and oxynitrides, this method's mean error, and its root-mean-square error in a change, were: density 1% low and 5% (45 cases); Young's modulus 18% low and 21% (29 cases); index 1% high and 3% (34 cases); dielectric constant κ 3% low and 37% (76 cases); Tauc gap 13% low and 23% (31 cases, and 1 with no value). Over amorphous materials of all sorts, they were 1% high and 2% for 50 bond lengths, and 1% high and 13% for 53 coordination numbers. No formation energy or thermal conductivity was compared.", "properties": {"density": {"bar": "met", "least_change_taken_as_resolved": "12%"}, "Young's modulus": {"bar": "missed, with an error in a change of 21% (23% among films), against a bar of 11% and 64% for predicting no change", "least_change_taken_as_resolved": "26%"}, "refractive index": {"bar": "missed, with an error in a change of 4.1% among films, against a bar of 3.5% and 19% for predicting no change", "least_change_taken_as_resolved": "7%"}, "dielectric constant κ": {"bar": "missed, with an error in a change of 37% (45% among films), against a bar of 15% and 90% for predicting no change", "least_change_taken_as_resolved": "57%"}, "Tauc gap": {"bar": "missed, with an error in a change of 23%, against a bar of 9% and 39% for predicting no change", "least_change_taken_as_resolved": "26%"}, "mean bond length": {"bar": "missed, with an error in a change of 2.7% among films, against a bar of 2% and 22% for predicting no change", "least_change_taken_as_resolved": "4%"}, "mean coordination number": {"bar": "missed, with an error in a change of 13% (15% among films), against a bar of 10% and 69% for predicting no change", "least_change_taken_as_resolved": "17%"}}}, "atoms_in_the_cell": {"O": 71, "Ta": 18, "Ti": 13}, "density_g_per_cm3": 6.312, "youngs_modulus_gpa": 114.845, "mean_coordination": 5.645, "mean_bond_length_angstrom": 1.945, "formation_energy_ev_per_atom": -3.125, "bulk_modulus_gpa": 96.668, "shear_modulus_gpa": 44.103, "failures": [], "structure_from_the_learned_potential": {"cubic_cell_side_angstrom": 11.021, "positions_angstrom": {"O": [[10.481, 5.265, 8.649], [10.289, 10.504, 2.505], [9.138, 6.104, 10.884], [4.201, 9.757, 9.436], [1.907, 0.371, 5.135], [5.51, 2.299, 6.595], [4.579, 0.607, 4.827], [9.981, 0.189, 5.428], [1.601, 4.098, 3.334], [2.55, 9.659, 7.556], [3.372, 1.003, 7.362], [8.827, 1.726, 1.942], [1.301, 0.236, 9.356], [1.406, 3.954, 0.009], [2.348, 2.105, 1.244], [5.376, 9.389, 0.916], [3.535, 7.589, 10.572], [2.603, 6.329, 4.66], [10.359, 4.189, 1.492], [8.248, 2.497, 8.151], [6.94, 0.347, 3.913], [4.222, 4.557, 7.964], [10.695, 2.563, 6.745], [4.812, 0.623, 2.092], [5.004, 7.294, 8.614], [10.744, 9.01, 7.014], [9.204, 8.029, 1.629], [0.757, 9.305, 3.997], [5.932, 2.213, 0.192], [2.528, 6.726, 7.608], [6.289, 4.309, 9.46], [1.08, 4.986, 6.351], [2.517, 5.805, 1.481], [0.514, 6.356, 10.925], [7.829, 10.86, 6.719], [3.022, 8.189, 2.23], [3.302, 3.735, 5.743], [5.519, 8.794, 3.492], [5.156, 10.022, 6.909], [0.597, 8.328, 1.344], [2.067, 3.079, 8.297], [8.103, 2.5, 5.516], [0.015, 1.213, 0.473], [6.834, 9.299, 9.39], [6.177, 1.02, 8.845], [10.881, 2.965, 9.516], [5.669, 3.11, 3.942], [8.587, 3.768, 10.497], [10.997, 6.728, 3.642], [6.478, 6.939, 0.011], [0.07, 1.869, 3.409], [9.929, 0.154, 8.177], [9.136, 8.722, 4.405], [8.057, 3.842, 3.338], [9.894, 8.003, 9.16], [6.773, 4.728, 1.258], [3.396, 1.457, 10.208], [6.933, 4.645, 6.686], [7.711, 10.307, 1.518], [7.083, 5.741, 4.306], [4.831, 6.053, 3.091], [8.395, 1.025, 10.479], [4.898, 6.253, 6.211], [10.119, 9.833, 10.668], [8.183, 8.107, 7.033], [10.171, 4.216, 4.494], [7.605, 6.209, 8.717], [9.278, 5.816, 6.299], [1.416, 8.558, 9.586], [3.394, 8.865, 5.062], [4.264, 3.644, 1.778]], "Ta": [[7.262, 2.352, 9.858], [3.04, 8.133, 8.656], [0.803, 5.315, 4.487], [10.501, 4.664, 10.565], [0.334, 0.122, 4.147], [6.123, 10.336, 2.553], [5.824, 5.613, 7.884], [10.933, 9.728, 8.87], [3.517, 10.536, 5.883], [1.331, 2.003, 10.513], [3.947, 7.66, 3.667], [9.315, 0.139, 0.944], [5.525, 8.389, 10.429], [6.111, 4.677, 2.971], [9.737, 3.089, 2.808], [8.229, 4.606, 5.285], [9.124, 9.391, 6.1], [9.143, 1.533, 6.898]], "Ti": [[3.132, 0.139, 8.938], [10.469, 8.424, 2.995], [6.448, 10.473, 8.032], [3.254, 5.556, 6.304], [4.321, 1.922, 0.962], [0.533, 3.796, 7.786], [2.439, 4.007, 1.704], [7.386, 5.344, 10.659], [6.108, 1.707, 4.965], [2.061, 7.323, 0.714], [9.143, 6.706, 7.968], [10.166, 7.781, 0.157], [3.867, 2.871, 7.155]]}}, "structure_relaxed_by_dft": {"cubic_cell_side_angstrom": 10.968, "positions_angstrom": {"O": [[10.41, 5.309, 8.583], [10.27, 10.46, 2.544], [9.082, 6.083, 10.915], [3.979, 9.698, 9.535], [2.164, 0.366, 4.856], [5.448, 2.142, 6.42], [4.956, 0.133, 4.579], [10.123, 0.148, 5.48], [1.56, 3.997, 3.35], [2.576, 9.549, 7.453], [3.289, 0.97, 7.214], [8.755, 1.78, 1.971], [1.149, 0.248, 9.217], [1.412, 3.913, 0.043], [2.363, 2.048, 1.231], [5.321, 9.277, 1.087], [3.397, 7.529, 10.559], [2.575, 6.276, 4.677], [10.342, 4.176, 1.519], [8.384, 2.67, 8.073], [7.226, 0.37, 3.763], [4.293, 4.509, 7.857], [10.806, 2.465, 6.675], [4.792, 0.626, 2.03], [4.926, 7.317, 8.584], [10.418, 8.613, 7.117], [9.093, 7.996, 1.714], [0.727, 9.196, 4.114], [5.852, 2.22, 0.014], [2.479, 6.574, 7.653], [6.322, 4.355, 9.346], [1.044, 4.963, 6.332], [2.471, 5.726, 1.572], [0.5, 6.336, 10.913], [7.72, 0.18, 6.353], [3.04, 8.105, 2.326], [3.302, 3.715, 5.666], [5.587, 8.623, 3.566], [5.136, 10.039, 7.046], [0.568, 8.305, 1.42], [2.132, 3.095, 8.216], [8.176, 2.59, 5.396], [0.001, 1.22, 0.5], [6.693, 9.412, 9.531], [6.438, 1.018, 8.639], [10.863, 3.0, 9.448], [5.789, 2.889, 3.873], [8.592, 3.782, 10.437], [10.922, 6.68, 3.598], [6.371, 6.906, 10.893], [0.03, 1.871, 3.486], [9.631, 10.95, 7.997], [8.992, 8.667, 4.443], [8.013, 3.953, 3.277], [9.634, 7.998, 9.301], [6.688, 4.675, 1.188], [3.317, 1.393, 10.085], [6.91, 4.635, 6.622], [7.595, 10.282, 1.547], [6.924, 5.761, 4.223], [4.711, 5.859, 3.114], [8.41, 1.063, 10.45], [4.872, 6.292, 6.168], [10.05, 9.814, 10.711], [7.679, 8.739, 7.113], [10.087, 4.274, 4.532], [7.656, 6.285, 8.544], [9.12, 6.117, 6.172], [1.27, 8.53, 9.441], [3.446, 8.742, 5.134], [4.282, 3.563, 1.789]], "Ta": [[7.28, 2.352, 9.722], [2.967, 8.054, 8.627], [0.833, 5.302, 4.465], [10.441, 4.639, 10.579], [0.445, 0.103, 4.11], [6.017, 10.284, 2.705], [5.855, 5.668, 7.834], [10.712, 9.628, 8.9], [3.655, 10.465, 5.78], [1.308, 1.964, 10.473], [4.009, 7.524, 3.734], [9.179, 0.165, 1.018], [5.399, 8.434, 10.444], [6.027, 4.508, 2.899], [9.693, 3.11, 2.866], [8.153, 4.761, 5.199], [9.021, 9.477, 6.083], [9.134, 1.608, 6.811]], "Ti": [[2.99, 0.083, 8.795], [10.359, 8.392, 3.078], [6.641, 10.295, 7.887], [3.259, 5.499, 6.324], [4.307, 1.872, 0.871], [0.58, 3.748, 7.735], [2.433, 3.938, 1.737], [7.346, 5.379, 10.601], [6.421, 1.554, 4.94], [2.032, 7.272, 0.844], [9.309, 6.69, 7.934], [10.074, 7.749, 0.266], [3.901, 2.818, 7.054]]}}, "run_times": ["melt and quench on the learned potential PET-MAD-S 1.6 (with VASP's single points, to correct its pressure), 6 runs (98 to 102 atoms): 4,567 to 12,454 s each on 4 vCPUs (AMD EPYC, Intel Xeon).", "r²SCAN+rVV10 relaxation in VASP, 6 runs (98 to 102 atoms): 678 to 2,028 s each on 16 vCPUs (AMD EPYC, Intel Xeon).", "r²SCAN response to a field in VASP, 4 runs (98 to 102 atoms): 1,028 to 2,918 s each on 16 vCPUs (AMD EPYC, Intel Xeon).", "r²SCAN+rVV10 force constants in VASP, 4 runs (98 to 102 atoms): 632 to 1,084 s each on 16 vCPUs (AMD EPYC, Intel Xeon).", "r²SCAN+rVV10 elastic constants in VASP, 6 runs (98 to 102 atoms): 911 to 2,391 s each on 16 vCPUs (AMD EPYC, Intel Xeon).", "HSE06 levels in VASP, 4 runs (98 to 102 atoms): 230 to 452 s each on 16 vCPUs (AMD EPYC, Intel Xeon).", "r²SCAN optical spectrum in VASP, 4 runs (98 to 102 atoms): 550 to 944 s each on 16 vCPUs (AMD EPYC, Intel Xeon)."]}